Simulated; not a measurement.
{"material": "Pb(001) on NaTaO₃(120) (orthorhombic perovskite structure)", "family": "metal films on oxides and halides", "design": {"metal": "Pb(001)", "substrate": "NaTaO3(120)"}, "interface": "Pb(001) on NaTaO₃(120) (orthorhombic perovskite structure)", "metal_structure": "fcc", "model": "A clean film on a clean face, at 0 K. It is strained to a common cell with at least six of its atoms to a layer, and never to a smaller one or a multiple of that, even where the two lattices match, so it usually meets the face at many different sites. The work of adhesion is the work to part them, or twice the metal's surface energy if that is less. The contact angle follows from it by the Young–Dupré equation.", "method": "r²SCAN+rVV10 with PAW at 450 eV, in the DFT code. The learned potential PET-MAD searched for the face's reconstruction and the film's placing, and DFT relaxed the lowest that it found, with the ceramic's lower half held and the film's outer layers rigid. There is no dipole correction. Each material's crystal and surface energy, and an insulator's band edges, were calculated once beforehand, and aren't among this design's timed runs.", "check_against_measurements": {"summary": "The work of adhesion was compared with published wetting, mostly read at second hand (Harding 1970, Ogino 1973, Li 1992, Gladkikh 2015, and others). Nearly all is of liquid drops, whose works were divided by 0.78, the median ratio of the liquids' measured tensions to the calculated surface energies. On 46 pairs, changes were 0.73 J/m² off, against 0.84 for predicting none, but changes of substrate alone were no better than predicting none, and Fe, Co and Ni on silica came out about 1 J/m² too low. So the least change is supported only for a change of metal. A single contact angle, fitted to all pairs, does better, at 0.60. Pairs that reacted in the laboratory were left out, though some are allowed here, such as Ti on MgO. The angle was not scored, and the height and the barrier are unchecked. Three pairs that were found later, on Y₂O₃ and BaTiO₃, were missed by 0.4 to 0.6 J/m², and leave those figures nearly as they are. Only 16 of the listed crystals were compared, so the rest are unchecked, as are films of Sb, Bi and compounds.", "properties": {"work of adhesion": {"bar": "missed, with an error in a change of 0.73 J/m² where at most 0.45 was allowed, and 73% of signs right where 80% were needed", "least_change_taken_as_resolved": "0.8 J/m²"}}, "failed": {"a work of adhesion's change between two substrates": "an error in a change of 0.68 J/m², against a bar of 0.45 and 0.60 for predicting no change"}}, "warnings": ["A barrier below about 1 eV may be no barrier at all, since r²SCAN's Fermi level stops near its own conduction edge, which lies up to 0.8 eV below HSE06's.", "There is no Hubbard U, and no spin unless the metal is a magnet, so electrons that pass to the oxide's cations are poorly described."], "caution": "Some of these results are doubtful; see the notes after them.", "work_of_adhesion_J_per_m2": 0.29, "work_to_part_J_per_m2": 0.29, "work_to_part_before_sides_relax_J_per_m2": 0.3, "work_to_part_by_PET_MAD_J_per_m2": 0.18, "given_back_as_sides_relax_J_per_m2": {"film": 0.01, "ceramic": 0.01}, "contact_angle_degrees": 113, "metal_surface_energy_J_per_m2": 0.47, "ceramic_surface_energy_mean_of_both_faces_J_per_m2": 1.39, "first_layer_above_highest_ceramic_atom_angstrom": 2.53, "first_layer_to_nearest_ceramic_atom": {"Pb–O": {"least_angstrom": 2.67, "mean_angstrom": 3.57, "film_atoms": 12, "film_atoms_near_the_least": 4, "near_means_within_angstrom": 0.35}, "Pb–Na": {"least_angstrom": 3.5, "mean_angstrom": 3.9, "film_atoms": 12, "film_atoms_near_the_least": 5, "near_means_within_angstrom": 0.35}, "Pb–Ta": {"least_angstrom": 4.2, "mean_angstrom": 4.67, "film_atoms": 12, "film_atoms_near_the_least": 4, "near_means_within_angstrom": 0.35}}, "in_the_top_angstrom_of_a_cell_of_the_bare_face": "2 O and 2 Na", "area_angstrom2": 146.3, "film_principal_strains": [0.0343, -0.0395], "angle_as_laid_between_film_shortest_in_plane_bond_and_face_shortest_repeat_degrees": 0.0, "k_mesh": [3, 2, 1], "electron_barrier_with_HSE06_edges_eV": -0.03, "ceramic_HSE06_gap_on_its_mesh_eV": 4.28, "barrier_range_over_the_middle_atoms_eV": 0.67, "barrier_definition": "The bulk's HSE06 conduction edge, lined up on the electrostatic potential at the slab's middle atoms, less the slab's r²SCAN+rVV10 Fermi level. The range is the span of those atoms' line-ups. That span is between single sites of a thin, relaxed slab, and isn't the mean's error. In 173 test designs the innermost atoms alone moved the mean by at most about 0.25 eV.", "bulk_HSE06_and_r2SCAN_edges_seconds_on_16_CPUs": 293, "crystals": ["NaTaO₃ is indexed in Pnma, with a = 5.504 Å, b = 7.742 Å, c = 5.435 Å, as DFT relaxed it. It started from the Crystallography Open Database's entry 2310716, which PET-MAD relaxed first."], "structure_relaxed_by_PET_MAD": {"cell_angstrom": [[0.0, 10.87, 0.0], [-13.458, 0.0, 0.0], [0.0, 0.0, 31.567]], "elements": ["O", "O", "O", "O", "Na", "Na", "O", "O", "Ta", "Ta", "Ta", "Ta", "O", "O", "Na", "Na", "O", "O", "O", "O", "O", "O", "O", "O", "Na", "Na", "O", "O", "Ta", "Ta", "Ta", "Ta", "O", "O", "Na", "Na", "O", "O", "O", "O", "O", "O", "O", "O", "Na", "Na", "O", "O", "Ta", "Ta", "Ta", "Ta", "O", "O", "Na", "Na", "O", "O", "O", "O", "O", "O", "O", "O", "Na", "Na", "O", "O", "Ta", "Ta", "Ta", "Ta", "O", "O", "Na", "Na", "O", "O", "O", "O", "O", "O", "O", "O", "Na", "Na", "O", "O", "Ta", "Ta", "Ta", "Ta", "O", "O", "Na", "Na", "O", "O", "O", "O", "O", "O", "O", "O", "Na", "Na", "O", "O", "Ta", "Ta", "Ta", "Ta", "O", "O", "Na", "Na", "O", "O", "O", "O", "Pb", "Pb", "Pb", "Pb", "Pb", "Pb", "Pb", "Pb", "Pb", "Pb", "Pb", "Pb", "Pb", "Pb", "Pb", "Pb", "Pb", "Pb", "Pb", "Pb", "Pb", "Pb", "Pb", "Pb", "Pb", "Pb", "Pb", "Pb", "Pb", "Pb", "Pb", "Pb", "Pb", "Pb", "Pb", "Pb", "Pb", "Pb", "Pb", "Pb", "Pb", "Pb", "Pb", "Pb", "Pb", "Pb", "Pb", "Pb"], "positions_angstrom": [[-0.742, 2.778, 5.554], [-0.742, 8.213, 5.554], [-7.505, 2.394, 5.5], [-7.505, 7.829, 5.5], [-2.934, 2.764, 6.199], [-2.934, 8.198, 6.199], [-9.87, 4.863, 6.743], [-9.87, 10.298, 6.743], [-6.6, 2.755, 6.979], [-6.6, 8.19, 6.979], [-13.196, 2.761, 7.012], [-13.196, 8.196, 7.012], [-3.122, 0.544, 6.775], [-3.122, 5.979, 6.775], [-9.676, 2.643, 6.118], [-9.676, 8.078, 6.118], [-5.266, 4.085, 6.868], [-5.266, 9.519, 6.868], [-11.685, 1.618, 7.057], [-11.685, 7.053, 7.057], [-12.685, 4.512, 7.476], [-12.685, 9.947, 7.476], [-5.806, 1.216, 7.7], [-5.806, 6.651, 7.7], [-1.227, 5.45, 8.257], [-1.227, 0.015, 8.257], [-7.878, 3.179, 8.258], [-7.878, 8.614, 8.258], [-4.254, 10.84, 8.034], [-4.254, 5.406, 8.034], [-10.954, 10.839, 8.044], [-10.954, 5.404, 8.044], [-0.876, 2.278, 8.396], [-0.876, 7.713, 8.396], [-7.748, 0.028, 8.475], [-7.748, 5.463, 8.475], [-3.192, 3.898, 8.657], [-3.192, 9.332, 8.657], [-9.702, 1.158, 8.953], [-9.702, 6.592, 8.953], [-10.445, 3.878, 9.247], [-10.445, 9.313, 9.247], [-3.39, 1.219, 9.373], [-3.39, 6.654, 9.373], [-12.334, 2.703, 10.043], [-12.334, 8.138, 10.043], [-5.603, 4.974, 9.793], [-5.603, 10.409, 9.793], [-2.276, 2.718, 9.986], [-2.276, 8.153, 9.986], [-9.039, 2.717, 9.982], [-9.039, 8.152, 9.982], [-12.241, 0.422, 9.888], [-12.241, 5.857, 9.888], [-5.39, 2.648, 10.107], [-5.39, 8.083, 10.107], [-1.087, 4.294, 10.298], [-1.087, 9.729, 10.298], [-7.465, 1.576, 10.545], [-7.465, 7.011, 10.545], [-8.14, 4.285, 10.829], [-8.14, 9.721, 10.83], [-1.11, 1.542, 11.032], [-1.11, 6.976, 11.033], [-10.216, 5.382, 11.2], [-10.218, 10.817, 11.202], [-3.354, 3.131, 11.466], [-3.356, 8.571, 11.461], [-13.345, 0.01, 11.318], [-13.344, 5.445, 11.319], [-6.583, 10.863, 11.322], [-6.582, 5.429, 11.322], [-10.001, 2.269, 11.549], [-10.003, 7.703, 11.546], [-3.292, 10.859, 11.281], [-3.296, 5.422, 11.276], [-12.201, 3.956, 11.975], [-12.205, 9.387, 11.967], [-5.182, 1.173, 12.109], [-5.181, 6.61, 12.097], [-5.892, 3.908, 12.411], [-5.899, 9.341, 12.412], [-12.438, 1.196, 12.663], [-12.445, 6.634, 12.67], [-7.863, 2.746, 12.826], [-7.864, 8.178, 12.826], [-1.256, 4.988, 12.978], [-1.255, 10.435, 12.988], [-11.369, 2.692, 13.273], [-11.373, 8.134, 13.27], [-4.656, 2.683, 13.272], [-4.661, 8.116, 13.27], [-7.754, 0.466, 13.112], [-7.756, 5.897, 13.104], [-0.96, 2.718, 13.036], [-0.954, 8.168, 13.03], [-9.778, 3.896, 13.707], [-9.774, 9.332, 13.695], [-2.921, 1.779, 13.914], [-2.914, 7.217, 13.887], [-3.876, 4.348, 14.27], [-3.887, 9.778, 14.279], [-10.365, 1.314, 14.45], [-10.364, 6.753, 14.443], [-5.899, 5.339, 15.091], [-5.901, 10.82, 15.107], [-12.469, 3.234, 14.579], [-12.464, 8.696, 14.575], [-9.021, 0.022, 14.375], [-9.022, 5.463, 14.37], [-2.396, 0.037, 14.358], [-2.389, 5.482, 14.342], [-5.711, 2.198, 14.626], [-5.709, 7.599, 14.614], [-12.627, 0.082, 15.045], [-12.61, 5.49, 15.022], [-8.09, 5.188, 15.898], [-8.089, 10.595, 15.898], [-1.395, 0.014, 15.862], [-1.362, 5.487, 15.833], [-11.396, 13.271, 18.417], [-8.018, 13.268, 18.398], [-4.661, 13.27, 18.414], [-14.751, 13.272, 18.379], [-11.398, 9.621, 18.466], [-8.044, 9.667, 18.316], [-4.667, 9.602, 18.47], [-14.765, 9.697, 18.287], [-11.395, 16.921, 18.522], [-8.041, 16.852, 18.338], [-4.668, 16.92, 18.511], [-14.764, 16.888, 18.331], [-13.062, 15.062, 20.776], [-9.714, 15.054, 20.783], [-6.328, 15.054, 20.779], [-2.979, 15.062, 20.775], [-13.07, 11.46, 20.753], [-9.708, 11.459, 20.764], [-6.335, 11.449, 20.759], [-2.976, 11.457, 20.748], [-13.05, 7.86, 20.812], [-9.739, 7.84, 20.834], [-6.314, 7.832, 20.826], [-3.001, 7.852, 20.815], [-11.39, 13.271, 23.59], [-8.026, 13.271, 23.59], [-4.661, 13.271, 23.59], [-14.754, 13.271, 23.59], [-11.39, 9.648, 23.59], [-8.026, 9.648, 23.59], [-4.661, 9.648, 23.59], [-14.754, 9.648, 23.59], [-11.39, 16.894, 23.59], [-8.026, 16.894, 23.59], [-4.661, 16.894, 23.59], [-14.754, 16.894, 23.59], [-13.072, 15.083, 26.067], [-9.708, 15.083, 26.067], [-6.343, 15.083, 26.067], [-2.979, 15.083, 26.067], [-13.072, 11.46, 26.067], [-9.708, 11.46, 26.067], [-6.343, 11.46, 26.067], [-2.979, 11.46, 26.067], [-13.072, 7.836, 26.067], [-9.708, 7.836, 26.067], [-6.343, 7.836, 26.067], [-2.979, 7.836, 26.067]]}, "structure_relaxed_by_DFT": {"cell_angstrom": [[0.0, 10.87, 0.0], [-13.458, 0.0, 0.0], [0.0, 0.0, 31.567]], "elements": ["O", "O", "O", "O", "Na", "Na", "O", "O", "Ta", "Ta", "Ta", "Ta", "O", "O", "Na", "Na", "O", "O", "O", "O", "O", "O", "O", "O", "Na", "Na", "O", "O", "Ta", "Ta", "Ta", "Ta", "O", "O", "Na", "Na", "O", "O", "O", "O", "O", "O", "O", "O", "Na", "Na", "O", "O", "Ta", "Ta", "Ta", "Ta", "O", "O", "Na", "Na", "O", "O", "O", "O", "O", "O", "O", "O", "Na", "Na", "O", "O", "Ta", "Ta", "Ta", "Ta", "O", "O", "Na", "Na", "O", "O", "O", "O", "O", "O", "O", "O", "Na", "Na", "O", "O", "Ta", "Ta", "Ta", "Ta", "O", "O", "Na", "Na", "O", "O", "O", "O", "O", "O", "O", "O", "Na", "Na", "O", "O", "Ta", "Ta", "Ta", "Ta", "O", "O", "Na", "Na", "O", "O", "O", "O", "Pb", "Pb", "Pb", "Pb", "Pb", "Pb", "Pb", "Pb", "Pb", "Pb", "Pb", "Pb", "Pb", "Pb", "Pb", "Pb", "Pb", "Pb", "Pb", "Pb", "Pb", "Pb", "Pb", "Pb", "Pb", "Pb", "Pb", "Pb", "Pb", "Pb", "Pb", "Pb", "Pb", "Pb", "Pb", "Pb", "Pb", "Pb", "Pb", "Pb", "Pb", "Pb", "Pb", "Pb", "Pb", "Pb", "Pb", "Pb"], "positions_angstrom": [[-0.742, 2.778, 5.554], [-0.742, 8.213, 5.554], [-7.505, 2.394, 5.5], [-7.505, 7.829, 5.5], [-2.934, 2.764, 6.199], [-2.934, 8.198, 6.199], [-9.87, 4.863, 6.743], [-9.87, 10.298, 6.743], [-6.6, 2.755, 6.979], [-6.6, 8.19, 6.979], [-13.196, 2.761, 7.012], [-13.196, 8.196, 7.012], [-3.122, 0.544, 6.775], [-3.122, 5.979, 6.775], [-9.676, 2.643, 6.118], [-9.676, 8.078, 6.118], [-5.266, 4.085, 6.868], [-5.266, 9.519, 6.868], [-11.685, 1.618, 7.057], [-11.685, 7.053, 7.057], [-12.685, 4.512, 7.476], [-12.685, 9.947, 7.476], [-5.806, 1.216, 7.7], [-5.806, 6.651, 7.7], [-1.227, 5.45, 8.257], [-1.227, 0.015, 8.257], [-7.878, 3.179, 8.258], [-7.878, 8.614, 8.258], [-4.254, 10.84, 8.034], [-4.254, 5.406, 8.034], [-10.954, 10.839, 8.044], [-10.954, 5.404, 8.044], [-0.876, 2.278, 8.396], [-0.876, 7.713, 8.396], [-7.748, 0.028, 8.475], [-7.748, 5.463, 8.475], [-3.192, 3.898, 8.657], [-3.192, 9.332, 8.657], [-9.702, 1.158, 8.953], [-9.702, 6.592, 8.953], [-10.445, 3.878, 9.247], [-10.445, 9.313, 9.247], [-3.39, 1.219, 9.373], [-3.39, 6.654, 9.373], [-12.334, 2.703, 10.043], [-12.334, 8.138, 10.043], [-5.603, 4.974, 9.793], [-5.603, 10.409, 9.793], [-2.276, 2.718, 9.986], [-2.276, 8.153, 9.986], [-9.039, 2.717, 9.982], [-9.039, 8.152, 9.982], [-12.241, 0.422, 9.888], [-12.241, 5.857, 9.888], [-5.39, 2.648, 10.107], [-5.39, 8.083, 10.107], [-1.087, 4.294, 10.298], [-1.087, 9.729, 10.298], [-7.465, 1.576, 10.545], [-7.465, 7.011, 10.545], [-8.15, 4.288, 10.796], [-8.15, 9.722, 10.794], [-1.104, 1.551, 11.018], [-1.101, 6.989, 11.017], [-10.226, 5.366, 11.226], [-10.226, 10.8, 11.225], [-3.371, 3.137, 11.435], [-3.368, 8.572, 11.437], [-13.341, 0.002, 11.33], [-13.342, 5.44, 11.33], [-6.578, 10.866, 11.333], [-6.577, 5.433, 11.333], [-10.014, 2.262, 11.524], [-10.01, 7.701, 11.527], [-3.271, 10.858, 11.284], [-3.274, 5.422, 11.278], [-12.244, 3.931, 11.95], [-12.237, 9.366, 11.949], [-5.171, 1.156, 12.076], [-5.17, 6.593, 12.078], [-5.91, 3.874, 12.362], [-5.911, 9.31, 12.364], [-12.416, 1.177, 12.653], [-12.418, 6.613, 12.662], [-7.881, 2.758, 12.846], [-7.882, 8.19, 12.851], [-1.303, 5.0, 12.923], [-1.288, 10.438, 12.941], [-11.382, 2.694, 13.281], [-11.38, 8.134, 13.289], [-4.676, 2.677, 13.272], [-4.678, 8.116, 13.281], [-7.751, 0.465, 13.053], [-7.745, 5.895, 13.058], [-0.952, 2.726, 13.056], [-0.952, 8.164, 13.056], [-9.852, 3.991, 13.599], [-9.843, 9.423, 13.625], [-2.944, 1.775, 13.867], [-2.944, 7.212, 13.873], [-3.914, 4.32, 14.25], [-3.912, 9.759, 14.26], [-10.301, 1.421, 14.443], [-10.3, 6.851, 14.446], [-5.886, 5.356, 15.272], [-5.871, 10.84, 15.335], [-12.52, 3.229, 14.551], [-12.52, 8.68, 14.551], [-9.01, 0.063, 14.345], [-9.014, 5.487, 14.339], [-2.417, 0.036, 14.33], [-2.421, 5.466, 14.318], [-5.775, 2.167, 14.574], [-5.779, 7.592, 14.572], [-12.631, 0.036, 15.241], [-12.619, 5.448, 15.191], [-8.1, 5.085, 15.826], [-8.086, 10.576, 15.837], [-1.405, 0.047, 15.806], [-1.38, 5.449, 15.774], [-11.383, 13.254, 18.332], [-8.023, 13.262, 18.322], [-4.652, 13.263, 18.334], [-14.749, 13.311, 18.31], [-11.386, 9.603, 18.392], [-8.029, 9.558, 18.342], [-4.652, 9.596, 18.419], [-14.754, 9.578, 18.31], [-11.38, 16.95, 18.45], [-8.025, 16.968, 18.372], [-4.644, 16.95, 18.458], [-14.751, 16.942, 18.37], [-13.056, 15.063, 20.695], [-9.699, 15.062, 20.673], [-6.338, 15.063, 20.676], [-2.98, 15.066, 20.702], [-13.072, 11.461, 20.655], [-9.708, 11.449, 20.67], [-6.336, 11.457, 20.676], [-2.968, 11.465, 20.647], [-13.055, 7.858, 20.778], [-9.703, 7.847, 20.815], [-6.325, 7.843, 20.803], [-2.965, 7.852, 20.802], [-11.39, 13.271, 23.406], [-8.026, 13.271, 23.406], [-4.661, 13.271, 23.406], [-14.755, 13.271, 23.406], [-11.39, 9.648, 23.406], [-8.026, 9.648, 23.406], [-4.661, 9.648, 23.406], [-14.755, 9.648, 23.406], [-11.39, 16.894, 23.406], [-8.026, 16.894, 23.406], [-4.661, 16.894, 23.406], [-14.755, 16.894, 23.406], [-13.072, 15.082, 25.883], [-9.708, 15.082, 25.883], [-6.344, 15.082, 25.883], [-2.979, 15.082, 25.883], [-13.072, 11.459, 25.883], [-9.708, 11.459, 25.883], [-6.344, 11.459, 25.883], [-2.979, 11.459, 25.883], [-13.072, 7.836, 25.883], [-9.708, 7.836, 25.883], [-6.344, 7.836, 25.883], [-2.979, 7.836, 25.883]]}, "notes_on_the_results": {"known_limit": "The size of a negative barrier is unsure. Such a value says only that this method finds no barrier, with r²SCAN+rVV10's Fermi level above even HSE06's bulk conduction edge. Electrons can then enter the ceramic and bend its bands over 1 to 3 nm, so the value depends on the depth at which it's read, which here is the middle of a thin slab. On TiO₂ and titanates, and less so on NaTaO₃ and WO₃, a negative value may come more from the line-up than from bending, as it depends on which atoms place the edge. Which atoms place the edge correctly wasn't established."}, "run_times": ["search of a film's placings with PET-MAD (168 atoms): 198 s on 16 vCPUs (AMD EPYC).", "r²SCAN+rVV10 relaxation of a slab, 5 runs (48 to 168 atoms): 45 to 641 s each on 16 vCPUs (AMD EPYC, Intel Xeon).", "r²SCAN+rVV10 levels of a slab (168 atoms): 134 s on 16 vCPUs (AMD EPYC)."]}